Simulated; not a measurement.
{"formula": "InSe", "space_group": "R3m", "property": "point defect", "of": {"defect": "In vacancy", "site": ["In", "3a", 0, 0, 0]}, "method": {"name": "HSE06 supercell at one k-point, with the atoms relaxed from where r²SCAN+rVV10 left them after a search in PBEsol, and corrected for its size, with r²SCAN+rVV10's changes of energy in a larger supercell of 128 atoms", "program": "VASP 6.6.1, with our DFT code for the band gap and the permittivities, and pydefect 0.10.1 for the correction", "known_error": "This sort of defect wasn't checked systematically, but donors' levels deeper than 0.1 eV were 0.3 eV from measured ones on average, and anion vacancies' 0.5 eV; those tests had no larger supercell and no relaxation in the hybrid."}, "notes": ["Only the nearest neighbours are listed, so longer bonds may be left out. An element's sites are numbered in the order in which the structure lists them.", "A shallow level's depth isn't the hybrid's own, since the model takes its mass and permittivity from the study in r²SCAN."], "caution": "Some of these results are doubtful; see the notes after them.", "values": {"host_band_gap_eV": 1.15, "stable_charges": [0, -1], "further_charges_may_be_stable": true, "transition_levels": [{"charges": "0/-1", "above_valence_band_eV": 0.04, "below_conduction_band_eV": 1.11, "kind": "shallow acceptor"}]}, "structure": {"cell": {"a": 4.019, "c": 25.252}, "sites": [["In", "3a", 0, 0, 0], ["In", "3a", 0, 0, 0.1103], ["Se", "3a", 0, 0, 0.2832], ["Se", "3a", 0, 0, 0.4938]], "relaxed_in": "r²SCAN+rVV10", "starting_structure": "a calculated one from the Materials Project"}, "ground_state": {"method": "r²SCAN+rVV10", "program": "our DFT code", "energy_above_hull_meV_per_atom": 0, "magnetic_order": "none"}, "notes_on_the_results": {"notes": ["Charges from +3 to −3 were calculated, in a supercell of 48 atoms whose images lie 11.9 Å apart. There, at one mean-value k-point, away from Γ, VASP relaxed 38 defect structures with PBEsol, and then, with r²SCAN+rVV10, the best at each charge that the defect held. A relaxation stops, often at its first step in the second functional, once it is predicted to gain under 4 meV more in the first or 8 meV in the second, and that gain is counted. One that runs out of steps may have up to 50 meV left. The size correction (after Kumagai and Oba) uses a static permittivity of 7.6 to 10.7 by axis. Each of two sites of In had its own search through the charges. The numbers here are for the site In1, on which the defect costs least in r²SCAN+rVV10, to within 0.1 eV, in mid-gap.", "VASP then relaxed the perfect cell and four of the defect's structures in HSE06, on the same lattice but without dispersion forces. The perfect cell's atoms moved by up to 0.03 Å, which gained 0.04 eV, and the defect's structures were given the same moves beforehand. The valence-band top is the perfect cell's highest level, moved by r²SCAN's step from its k-point to the true top, and the gap of 1.1 eV is HSE06's by our DFT code.", "With r²SCAN+rVV10, VASP also relaxed the states that are stable or nearly so in a larger supercell, of 128 atoms whose images lie 16.1 Å apart, and corrected them likewise. That changed their energies by +0.09 eV at −1 and +0.13 eV at −2. HSE06 wasn't run in that cell, and its energies at those charges are given the same changes.", "As the Fermi level rises through the gap, the defect's charge goes from 0 to −1. (0/−1) is shallow: no deeper state of its hole was found, and a hydrogen-like model with a calculated band mass of 0.27 free-electron masses binds it by roughly 0.04 eV. No positive state was found to be stable in the gap.", "Counting from the valence-band top, the study from r²SCAN+rVV10's energies, in the same gap, has (0/−1) shallow, about 0.04 eV from the valence-band top by a hydrogen-like model.", "At a charge of −1, one In atom nearby moves 1.4 Å, to lie between two empty sites, and then has 6 Se at 2.90 Å.", "At a charge of −3 it can rearrange, but the best such structure that was found misses being stable by 0.72 eV where it comes nearest: one In atom nearby moves 1.1 Å, to lie between two empty sites, and then has 6 Se at 3.12 to 3.64 Å.", "In HSE06 some of the charge is in a band at a charge of 0, so that state is left out.", "The defect's own relaxation in HSE06 gained 0.00 eV at −1, 0.00 eV at −2 and 0.01 eV at −3.", "The levels on the other site are only for information, and are from r²SCAN+rVV10's energies in the first supercell, counted from HSE06's valence-band top. On In2 it costs 0.01 eV more in mid-gap, and has (0/−1) shallow, about 0.04 eV from the valence-band top by a hydrogen-like model.", "These further numbers aren't settled. A state at a charge of 0 isn't counted, since some of the charge is in a band. If it is counted, then by HSE06's own states, at 0, −1, −2 and −3, (0/−1) lies 0.10 eV above the valence-band top. The energy of so spread a hole depends on the cell. At its one k-point, the perfect crystal's highest filled level lies 0.14 eV below the valence-band top, and the hole gains up to 0.09 eV by exchange with itself.", "The study in r²SCAN has these doubts, which the hybrid hasn't tested. Two or more of the vacancy's holes can bond the anions around it in many ways, and the search began from few of those. In our tests on cations' vacancies a wider one lowered some states by over 1 eV, and changed the stable charges of 25 of 38, mostly by adding a positive one low in the gap. So at the charges that hold that many holes the energy may be too high, and a stable charge or a level may be missing or wrong.", "The remaining notes are on the crystal's structure and ground state.", "At its size, the gap in r²SCAN+rVV10 is typically 20 to 40% too narrow, by our tests, and can be under half the real one."]}, "run_times": {"this_property": ["Our DFT code, r²SCAN single point, 2 runs (4 atoms): 4 s (100 k-points) and 9 s (392 k-points) on 4 vCPUs (AMD EPYC).", "Our DFT code, r²SCAN single point with band energies, 3 runs (4 atoms): from 7 s (196 k-points, bands at 4 k-points) to 11 s (242 k-points, bands at 150 k-points) on 4 vCPUs (AMD EPYC), summing to 26 s.", "Our DFT code, HSE06 single point (4 atoms, 196 k-points): 27 s on 16 vCPUs (AMD EPYC).", "Our DFT code, r²SCAN DFPT Γ-point phonons, permittivity and Born charges with their ground state (4 atoms, 242 k-points, further k-points of its own for the field's response): 24 s on 16 vCPUs (AMD EPYC).", "pydefect, finite-size charge corrections, 45 runs: 2 to 3 s each on 4 vCPUs, summing to 96 s.", "Its runs, timed or not, include those on the perfect crystal, and the semilocal search for the defect's structures."]}}